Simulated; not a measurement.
{"formula": "Cd2SnSiAs4", "space_group": "I-42m", "property": "lattice thermal conductivity", "of": {"temperature_K": 600}, "method": {"name": "the phonons' Boltzmann equation with three-phonon, four-phonon and isotope scattering but none by electrons, and wave-like tunnelling between branches, on forces from r²SCAN+rVV10", "program": "The DFT code, phono3py 4.13 and FourPhonon 1.3, with our own scripts for the force constants", "known_error": "In our test of r²SCAN near 300 K on 44 crystals that are bonded in three dimensions, it lay typically 13% above single crystals' measured values and 50% above polycrystals', and one in ten was off by a factor of 2. None of those was a metal or a magnet, or held hydrogen."}, "notes": ["Sn and Si are ordered here on sites with like surroundings, over which a real sample may mix them at random. The conductivity is the ordered model's. Scattering by disorder is left out, so the disordered alloy's may be several times lower, above all where it mixes unlike masses.", "The conductivity is a mean over directions, for the perfect lattice as it is at 0 K, whether or not that survives to this temperature.", "The force constants were fitted to the forces in 140 randomly displaced supercells, without the long-range forces of Born charges, which need a gap.", "The strongest bonds set the cubic forces' share, which says little of a loosely held atom.", "The carriers' medians are weighted by the heat that each mode carries, and that of the free path needn't be the product of the other two. These medians follow whichever modes still carry the heat, so more scattering can raise them.", "Branches are counted from the lowest at each wavevector.", "The phonons' mesh has 1,210 wavevectors, and a listed mode's share of the heat is that of all its equivalent wavevectors together. The modes nearest Γ also stand for the longer waves that the mesh misses, so their shares, and those of the lowest frequencies, depend on the mesh. The four-phonon rates are sampled at random, so the lifetime and share of a mode that is scattered mostly that way can be far off.", "Tunnelling between branches is in the conductivity, and is left out of the shares of the heat and of the medians.", "The grains' walls are taken to scatter every phonon. The values by axis within one grain have the bulk crystal's tunnelling.", "The heat capacity and the diffusivity too are the vibrations' alone.", "The supercells' electrons are smeared by 0.2 eV, which weakens any anomaly that comes from the Fermi surface.", "Wavevectors q are in the reciprocal axes of the conventional cell.", "The values leave out spin–orbit coupling."], "caution": "Some of these results are doubtful; see the notes after them.", "values": {"conductivity_W_per_m_K": 2.5, "conductivity_by_axis_W_per_m_K": {"a": 2.8, "b": 2.8, "c": 1.9}, "isotopically_pure_conductivity_W_per_m_K": 2.5, "conductivity_in_100_nm_grains_W_per_m_K": 1.6, "conductivity_by_axis_within_one_100_nm_grain_W_per_m_K": {"a": 1.9, "b": 1.9, "c": 1.1}, "frequency_below_which_heat_is_carried_in_100_nm_grains_cm-1": {"50%": 44, "90%": 109}, "percent_of_heat_by_the_lowest_three_branches_in_100_nm_grains": 57, "lattice_thermal_diffusivity_mm2_per_s": 1.6, "isochoric_heat_capacity_MJ_per_m3_K": 1.58, "heat_carriers": {"median_free_path_nm": 38, "median_speed_km_per_s": 1.9, "median_lifetime_ps": 18, "percent_of_heat_capacity_that_carries_half_the_heat": 0.72}, "frequency_below_which_heat_is_carried_cm-1": {"50%": 32, "90%": 88}, "percent_of_heat_by_frequency_cm-1": {"0 to 20": 24, "20 to 40": 38, "40 to 60": 15, "60 to 80": 9, "80 to 100": 5, "100 to 120": 3, "over 120": 5}, "percent_of_heat_by_branch": {"1": 28, "2": 26, "3": 18, "4": 3, "5": 4, "6": 3, "7 to 24": 18}, "modes_that_carry_the_most_heat": [{"branch": 3, "at": "q = (1/11, 0, 0)", "equivalent_wavevectors": 4, "frequency_cm-1": 20, "speed_km_per_s": 3.9, "lifetime_ps": 75, "percent_of_heat": 5.6}, {"branch": 1, "at": "q = (1/11, 0, 0)", "equivalent_wavevectors": 4, "frequency_cm-1": 13, "speed_km_per_s": 2.4, "lifetime_ps": 150, "percent_of_heat": 4.4}, {"branch": 2, "at": "q = (1/11, 0, 0)", "equivalent_wavevectors": 4, "frequency_cm-1": 13, "speed_km_per_s": 2.4, "lifetime_ps": 150, "percent_of_heat": 4.4}, {"branch": 1, "at": "q = (1/11, 0, 1/5)", "equivalent_wavevectors": 8, "frequency_cm-1": 14, "speed_km_per_s": 1.7, "lifetime_ps": 100, "percent_of_heat": 2.8}, {"branch": 2, "at": "q = (1/11, 0, 1/5)", "equivalent_wavevectors": 8, "frequency_cm-1": 18, "speed_km_per_s": 2.3, "lifetime_ps": 60, "percent_of_heat": 2.8}, {"branch": 3, "at": "q = (0, 0, 1/5)", "equivalent_wavevectors": 2, "frequency_cm-1": 23, "speed_km_per_s": 4.1, "lifetime_ps": 56, "percent_of_heat": 2.5}, {"branch": 3, "at": "q = (1/11, 0, 1/5)", "equivalent_wavevectors": 8, "frequency_cm-1": 32, "speed_km_per_s": 3.9, "lifetime_ps": 18, "percent_of_heat": 2.4}, {"branch": 2, "at": "q = (0, 0, 1/5)", "equivalent_wavevectors": 2, "frequency_cm-1": 13, "speed_km_per_s": 2.3, "lifetime_ps": 140, "percent_of_heat": 2.0}], "heat_capacity_weighted_anharmonic_linewidth_percent_of_frequency": 2.9, "cubic_forces_at_classical_thermal_displacements_percent_of_harmonic": 26, "four_phonon_percent_of_heat_carrying_phonons_scattering": 27, "tunnelling_percent_of_conductivity": 5}, "structure": {"cell": {"a": 5.803, "c": 12.229}, "sites": [["Cd", "4d", 0, 0.5, 0.25], ["Sn", "2a", 0, 0, 0], ["Si", "2b", 0, 0, 0.5], ["As", "8i", 0.2289, 0.2289, 0.3814]], "relaxed_in": "r²SCAN+rVV10", "starting_structure": "a calculated one from the Alexandria database"}, "ground_state": {"method": "r²SCAN+rVV10", "program": "dft", "energy_above_hull_meV_per_atom": 48, "magnetic_order": "none"}, "notes_on_the_results": {"notes": ["In r²SCAN+rVV10 the crystal has no gap, or one of under 0.1 eV. Heat that electrons carry, which is most of a good metal's, is left out, and so is their scattering of phonons. In our test, InAs, InSb and black phosphorus, whose calculated gaps are under 0.1 eV, came within 13% of their measured conductivities. Cu, TiC and θ-TaN came within 15% of the lattice's part in published calculations that have that scattering, but W was 4 times as high. Al was about 2 to 3.5 times as high as published even without it. TiN, HfN, TaC and NbC, which were checked for their high values, were 4 to 9 times as high as published lattice parts.", "The conductivity would be 39% higher without four-phonon scattering, and 1% lower in the relaxation-time approximation.", "Our own correction for the longest sound waves, which phono3py's mesh samples poorly, gives 14% of the conductivity.", "Tunnelling isn't calculated again for the mean values without four-phonon scattering, with one isotope of each element and in grains, but is held at 0.12 W/(m K).", "By the fitted force constants, the lowest optical mode at Γ is 48 cm⁻¹, moving the atoms mostly perpendicular to c, with 35% of its kinetic energy on As, 34% on Cd and 27% on Sn; and the lowest mode of the waves that double the cell, at q = (1/2, 1/2, 0), is 31 cm⁻¹, moving the atoms mostly perpendicular to c, with 68% of its kinetic energy on Cd and 32% on As. Under 40 cm⁻¹ the fit can be off by tens of cm⁻¹, and can hide a weak instability.", "A separate calculation of its harmonic spectrum, by frozen waves, found no imaginary mode at its own wavevectors.", "The remaining notes are on the crystal's structure and ground state.", "Another structure of this formula, one from OQMD in space group I-4, lies 46 meV per atom below the crystal.", "The ground state's bands, in r²SCAN+rVV10, touch or overlap only slightly, and that functional can close a real gap."]}, "run_times": {"this_property": ["Drawing of randomly displaced supercells: 2 s on 4 vCPUs (AMD EPYC).", "r²SCAN+rVV10 single point, 144 runs: from 17 s (24 atoms, 32 k-points) to 1.7 min (40 atoms, 32 k-points) on 16 vCPUs (AMD EPYC), summing to 78 min.", "phono3py and FourPhonon, phonon Boltzmann transport with three-phonon scattering and randomly sampled four-phonon processes, after a fit of force constants to given forces (8 atoms, 1,210 three-phonon q-points): 2.9 min on 16 vCPUs (AMD EPYC).", "Together these used 22 vCPU-hours."]}}